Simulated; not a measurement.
{"property": "hyperfine couplings of a paramagnetic defect, as ESR and ENDOR would see them", "host": "orthorhombic Si₂N₂O", "formula": "Si2N2O", "defect": "B on a site of Si next to F on a site of O", "symbol": "B_Si–F_O", "charge": -1, "spin_S": "1/2", "method": "Every coupling is calculated by DFT, and not measured, in the plane-wave PAW program VASP 6.6.1 (a patched build), with the tensors as in Szász, Hornos, Marsman and Gali (Phys. Rev. B 88, 075202). Each is under its method's name: the screened hybrid HSE06; DD-PBE0, an unscreened hybrid with a share of 1/ε∞ = 0.311 of exact exchange (with ε∞ from r²SCAN in our DFT code); the meta-GGA r²SCAN; or the GGA PBEsol. With less exact exchange a trapped carrier tends to spread further. The cell has 160 sites, on r²SCAN's lattice from our DFT code, with the Γ point alone, a cutoff of 400 eV and the PAW files B, F, N, O and Si_GW. The starting structure and the spin came from an earlier search over sites, shapes and spins, in r²SCAN and HSE06 in our DFT code. HSE06 relaxed it at that spin, aiming at forces under 0.05 eV/Å. Each method was then made self-consistent at that one structure and spin, from HSE06's orbitals. The contact term includes VASP's perturbative term for the core's polarisation at B, F, N and O, which VASP finds with a GGA's potential in every method. It leaves out the frozen core's polarisation at Si. The calculation is scalar-relativistic, with no spin–orbit coupling, and so has no g shift and no orbital term. It has no vibrations either. Nuclear spins, moments and abundances are from EasySpin's table, after Stone (IAEA INDC(NDS)-0658 and 0650).", "lab_check": "For nuclei other than transition-metal guests' own, the method passed its check against 73 measured couplings of 45 centres: HSE06's median error in a coupling's size was 7%, with 65 within 30%. DD-PBE0's was 7%, r²SCAN's 10% and PBEsol's 19%. HSE06's median error in 16 measured quadrupole couplings' sizes was 8%, and 58 of 71 centres had the point group of their source's model. Signs weren't checked, and many of the measured values were read from abstracts or from others' tables. Another 8 measured centres have no finished calculation.", "known_error": "In tests in HSE06 on a few centres, the largest coupling of the atom with the most spin changed by up to 7% in a cell twice as large (5 centres, in SiC, AlN, Si₃N₄ and HfO₂), by up to 3% with a higher cutoff and finer grids (9 centres), and by under 1% when relaxed further (10). In the first two of those tests, weaker couplings changed by up to 11% and 6%. All of those were at the Γ point. For five more centres in smaller cells of InGaZnO₄, In₂O₃ and ZnO, three of them at a mean-value point, the higher cutoff and finer grids changed none by over 4%. In narrower gaps the spin reaches further, and the errors are larger: for Se⁺ in Si, in PBEsol, 512 sites on a mesh changed the nearest Si's coupling by about 20%, and a weaker one by over a factor of two. Each PAW file was tested on a few small radicals or free ions, against all-electron X2C in PySCF in the same functional, with the coupling's operator by our own code. Each isotope below has VASP's error in a for the worst test with s-like spin, and for the worst with pure p or d spin, whose a comes from polarisation alone, where there was such a test. Those errors are percentages of the all-electron HSE06 value, and a positive one lies on the side away from zero. With p or d spin, much of r²SCAN's and PBEsol's difference from HSE06 in a is this error in the core's treatment, so b and the atoms' spins compare the functionals more fairly. The field gradients weren't tested in that way. Quadrupole couplings of B, Zn, Ga, Ge and In may be somewhat off. Searching 61 defects again, with three times the random moves, found a lower state at 7 of their 183 stable charges (4%).", "definitions": "Couplings are for H = S·A·I, with the state's whole spin S, and include the sign of the isotope's magnetic moment. The isotropic part a is the contact term. The axial part b is half of the dipolar principal value of largest size, so an axial tensor has a + 2b along its axis and a − b across it. At g = 2, 28.0 MHz splits a line by 1 mT. Vzz is the electric field gradient's principal value of largest size, and η is |Vxx − Vyy|/|Vzz|. In the methods other than HSE06, b and Vzz are from the principal values whose axes lie nearest to HSE06's. An atom's spin is the net spin, in electrons, of all the space that is nearer to it than to any other atom, so a vacancy's is shared among its neighbours. The parts by angular momentum are those within its PAW sphere, which misses much of a diffuse orbital and can take in some of a neighbour's. Places are in Å from the defect's middle. They and the axes are in the Cartesian frame of the primitive cell below. A small v is a vacancy.", "notes": ["In the search this charge was never the lowest, at any Fermi level in the gap, so it would be seen only out of equilibrium, as after light or irradiation."], "structure_in_HSE06": {"in_words": "One B lies 0.61 Å from a 4-fold site of Si, with 3 N at 1.47 to 1.49 Å. One F lies between the sites, with 1 Si at 1.69 Å. A 2-fold site of O is empty, 2.23 Å from the B and 1.30 Å from the F. Those two atoms are 2.90 Å apart.", "atoms_as_element_x_y_z_spin": ["B 1.53 -0.66 0.04 0.02", "F -0.90 0.87 -0.35 0.12", "Si -1.95 -0.39 0.07 0.55", "N 1.89 0.57 0.76 0.01", "N 1.47 -0.72 -1.44 0.01", "N 1.44 -1.94 0.77 0.02"]}, "spin_on_all_atoms_by_element": {"HSE06": {"B": 0.02, "F": 0.12, "N": 0.22, "O": 0.04, "Si": 0.6}, "DD-PBE0": {"B": 0.02, "F": 0.12, "N": 0.22, "O": 0.04, "Si": 0.6}, "r²SCAN": {"B": 0.02, "F": 0.12, "N": 0.22, "O": 0.04, "Si": 0.6}, "PBEsol": {"B": 0.03, "F": 0.12, "N": 0.23, "O": 0.05, "Si": 0.57}}, "isotopes": {"¹⁹F": {"I": "1/2", "γ/2π_MHz/T": 40.078, "natural_abundance_percent": 100.0, "tests_on_radicals": {"with s-like spin": {"all_electron_a_in_HSE06_MHz": 999, "VASP's_error_percent": {"HSE06": -1, "r²SCAN": 7, "PBEsol": 0}}, "with pure p spin": {"all_electron_a_in_HSE06_MHz": 153, "VASP's_error_percent": {"HSE06": 32, "r²SCAN": 205, "PBEsol": 59}}, "VASP's_error_in_b_in_HSE06_percent": 1}}, "¹¹B": {"I": "3/2", "γ/2π_MHz/T": 13.663, "Q_barn": 0.04059, "natural_abundance_percent": 80.1, "tests_on_radicals": {"with s-like spin": {"all_electron_a_in_HSE06_MHz": 375, "VASP's_error_percent": {"HSE06": 1, "r²SCAN": 2, "PBEsol": 4}}, "with pure p spin": {"all_electron_a_in_HSE06_MHz": -22.0, "VASP's_error_percent": {"HSE06": 99, "r²SCAN": -81, "PBEsol": 5}}, "VASP's_error_in_b_in_HSE06_percent": 2}}, "²⁹Si": {"I": "1/2", "γ/2π_MHz/T": -8.465, "natural_abundance_percent": 4.6832, "tests_on_radicals": {"with s-like spin": {"all_electron_a_in_HSE06_MHz": -416, "VASP's_error_percent": {"HSE06": 1, "r²SCAN": -5, "PBEsol": 2}}, "with pure p spin": {"all_electron_a_in_HSE06_MHz": -145, "VASP's_error_percent": {"HSE06": 3, "r²SCAN": -15, "PBEsol": 8}}, "VASP's_error_in_b_in_HSE06_percent": -1}}, "¹⁴N": {"I": "1", "γ/2π_MHz/T": 3.078, "Q_barn": 0.02044, "natural_abundance_percent": 99.632, "tests_on_radicals": {"with s-like spin": {"all_electron_a_in_HSE06_MHz": 127, "VASP's_error_percent": {"HSE06": 2, "r²SCAN": 13, "PBEsol": 5}}, "with pure p spin": {"all_electron_a_in_HSE06_MHz": 26.2, "VASP's_error_percent": {"HSE06": 6, "r²SCAN": 67, "PBEsol": 22}}, "VASP's_error_in_b_in_HSE06_percent": 3}}, "¹⁷O": {"I": "5/2", "γ/2π_MHz/T": -5.774, "Q_barn": -0.0256, "natural_abundance_percent": 0.038, "tests_on_radicals": {"with s-like spin": {"all_electron_a_in_HSE06_MHz": -275, "VASP's_error_percent": {"HSE06": 3, "r²SCAN": 15, "PBEsol": 6}}, "with pure p spin": {"all_electron_a_in_HSE06_MHz": -58.8, "VASP's_error_percent": {"HSE06": 5, "r²SCAN": 69, "PBEsol": 19}}, "VASP's_error_in_b_in_HSE06_percent": 2}}}, "about_the_shells": "No symmetry was imposed on the runs. The approximate point group has those of the crystal's operations that keep the nearby atoms within 0.07 Å (0.2 Å in a flexible network, if its bonds match), and the main spins and their couplings within 15%, in HSE06 or on a mesh if one was run. Spins and tensors are averaged over it, since the supercell and its k-point often have less symmetry than the defect. Where they split like nuclei by more than that, the group found is too low. A shell is the nuclei of one element that lie about as far from the defect's middle and whose principal values match within about 5% of the largest, by symmetry or by chance. Its values are their mean, and its place, neighbours and axis are those of one of them. Only the defect's own atoms, those with the most spin and the most strongly coupled are given, and none that lies nearly as close to the defect's image in the next cell. The values are for one frozen structure, whose spin can be gathered on fewer atoms than ESR finds. A real centre that hops or tunnels between like distortions shows their average, and one on another of the host's sites may differ.", "approximate_point_group": "C1", "shells": [{"nucleus": "¹⁹F", "count": 1, "role": "the defect's own", "place_Å": "-0.90 0.87 -0.35", "from_the_nearest_atom_with_the_most_spin_Å": 1.69, "neighbours": "1 Si at 1.69 Å", "spin_on_each_atom": {"HSE06": 0.116, "DD-PBE0": 0.115, "r²SCAN": 0.116, "PBEsol": 0.118}, "spin_in_its_sphere_in_HSE06": {"s": 0.006, "p": 0.073}, "isotropic_a_MHz": {"HSE06": 610, "DD-PBE0": 626, "r²SCAN": 646, "PBEsol": 547}, "core's_part_of_a_in_HSE06_MHz": -111, "axial_b_MHz": {"HSE06": 175, "DD-PBE0": 175, "r²SCAN": 179, "PBEsol": 171}, "principal_values_in_HSE06_MHz": [960, 441, 428], "axis_of_b_in_HSE06": "-0.03 0.87 -0.50"}, {"nucleus": "¹¹B", "count": 1, "role": "the defect's own", "place_Å": "1.53 -0.66 0.04", "from_the_nearest_atom_with_the_most_spin_Å": 3.5, "neighbours": "3 N at 1.47 to 1.49 Å", "spin_on_each_atom": {"HSE06": 0.022, "DD-PBE0": 0.021, "r²SCAN": 0.021, "PBEsol": 0.026}, "isotropic_a_MHz": {"HSE06": -0.56, "DD-PBE0": -0.63, "r²SCAN": -0.16, "PBEsol": -0.34}, "core's_part_of_a_in_HSE06_MHz": -0.09, "axial_b_MHz": {"HSE06": 0.96, "DD-PBE0": 0.93, "r²SCAN": 0.95, "PBEsol": 1.16}, "principal_values_in_HSE06_MHz": [-1.61, -1.44, 1.36], "axis_of_b_in_HSE06": "0.99 -0.04 -0.14", "quadrupole_coupling_eQVzz/h_MHz": {"HSE06": 3.33, "DD-PBE0": 3.41, "r²SCAN": 3.32, "PBEsol": 2.99}, "η_in_HSE06": 0.07}, {"nucleus": "²⁹Si", "count": 1, "role": "the one with the most spin in HSE06", "place_Å": "-1.95 -0.39 0.07", "neighbours": "1 F at 1.69 Å and 3 N at 1.79 to 1.91 Å", "spin_on_each_atom": {"HSE06": 0.548, "DD-PBE0": 0.553, "r²SCAN": 0.546, "PBEsol": 0.509}, "spin_in_its_sphere_in_HSE06": {"s": 0.108, "p": 0.124, "d": 0.02}, "isotropic_a_MHz": {"HSE06": -1017, "DD-PBE0": -1027, "r²SCAN": -1022, "PBEsol": -954}, "axial_b_MHz": {"HSE06": -44.6, "DD-PBE0": -45.4, "r²SCAN": -44.4, "PBEsol": -40.0}, "principal_values_in_HSE06_MHz": [-1106, -977, -968], "axis_of_b_in_HSE06": "0.82 -0.35 0.45"}, {"nucleus": "¹⁴N", "count": 1, "place_Å": "-2.61 -2.02 0.80", "from_the_nearest_atom_with_the_most_spin_Å": 1.91, "neighbours": "3 Si at 1.69 to 1.91 Å", "spin_on_each_atom": {"HSE06": 0.117, "DD-PBE0": 0.118, "r²SCAN": 0.117, "PBEsol": 0.114}, "spin_in_its_sphere_in_HSE06": {"s": 0.025, "p": 0.058}, "isotropic_a_MHz": {"HSE06": 78.6, "DD-PBE0": 78.9, "r²SCAN": 81.2, "PBEsol": 76.5}, "core's_part_of_a_in_HSE06_MHz": -2.96, "axial_b_MHz": {"HSE06": 4.43, "DD-PBE0": 4.49, "r²SCAN": 4.5, "PBEsol": 4.15}, "principal_values_in_HSE06_MHz": [87.5, 74.4, 73.9], "axis_of_b_in_HSE06": "0.75 0.60 -0.28", "quadrupole_coupling_eQVzz/h_MHz": {"HSE06": -2.11, "DD-PBE0": -2.12, "r²SCAN": -2.01, "PBEsol": -2.0}, "η_in_HSE06": 0.19}, {"nucleus": "²⁹Si", "count": 1, "place_Å": "-3.49 -3.26 0.06", "from_the_nearest_atom_with_the_most_spin_Å": 3.26, "neighbours": "1 O at 1.63 Å and 3 N at 1.69 to 1.75 Å", "spin_on_each_atom": {"HSE06": 0.023, "DD-PBE0": 0.022, "r²SCAN": 0.023, "PBEsol": 0.025}, "spin_in_its_sphere_in_HSE06": {"s": 0.006, "p": 0.009, "d": 0.004}, "isotropic_a_MHz": {"HSE06": -58.3, "DD-PBE0": -56.6, "r²SCAN": -61.0, "PBEsol": -63.7}, "axial_b_MHz": {"HSE06": -3.83, "DD-PBE0": -3.81, "r²SCAN": -3.97, "PBEsol": -3.79}, "principal_values_in_HSE06_MHz": [-66.0, -54.6, -54.4], "axis_of_b_in_HSE06": "0.16 0.56 0.81"}, {"nucleus": "¹⁷O", "count": 1, "place_Å": "-5.08 -3.00 0.27", "from_the_nearest_atom_with_the_most_spin_Å": 4.08, "neighbours": "2 Si at 1.61 to 1.63 Å", "spin_on_each_atom": {"HSE06": 0.006, "DD-PBE0": 0.005, "r²SCAN": 0.006, "PBEsol": 0.007}, "spin_in_its_sphere_in_HSE06": {"s": 0.001, "p": 0.002}, "isotropic_a_MHz": {"HSE06": -11.9, "DD-PBE0": -11.2, "r²SCAN": -13.6, "PBEsol": -15.3}, "core's_part_of_a_in_HSE06_MHz": 0.2, "axial_b_MHz": {"HSE06": -0.65, "DD-PBE0": -0.64, "r²SCAN": -0.71, "PBEsol": -0.67}, "principal_values_in_HSE06_MHz": [-13.2, -11.3, -11.2], "axis_of_b_in_HSE06": "0.81 0.32 0.49", "quadrupole_coupling_eQVzz/h_MHz": {"HSE06": -5.35, "DD-PBE0": -5.38, "r²SCAN": -5.1, "PBEsol": -5.04}, "η_in_HSE06": 0.1}, {"nucleus": "¹⁴N", "count": 1, "place_Å": "-3.15 0.70 0.83", "from_the_nearest_atom_with_the_most_spin_Å": 1.79, "neighbours": "3 Si at 1.69 to 1.79 Å", "spin_on_each_atom": {"HSE06": 0.027, "DD-PBE0": 0.027, "r²SCAN": 0.026, "PBEsol": 0.028}, "spin_in_its_sphere_in_HSE06": {"s": 0.003, "p": 0.013}, "isotropic_a_MHz": {"HSE06": 10.2, "DD-PBE0": 10.0, "r²SCAN": 11.2, "PBEsol": 10.9}, "core's_part_of_a_in_HSE06_MHz": -0.91, "axial_b_MHz": {"HSE06": 1.26, "DD-PBE0": 1.26, "r²SCAN": 1.27, "PBEsol": 1.22}, "principal_values_in_HSE06_MHz": [12.7, 8.96, 8.86], "axis_of_b_in_HSE06": "0.96 -0.27 0.07", "quadrupole_coupling_eQVzz/h_MHz": {"HSE06": -2.19, "DD-PBE0": -2.2, "r²SCAN": -2.09, "PBEsol": -2.04}, "η_in_HSE06": 0.08}, {"nucleus": "¹⁴N", "count": 1, "place_Å": "-2.56 -0.68 -1.60", "from_the_nearest_atom_with_the_most_spin_Å": 1.8, "neighbours": "3 Si at 1.70 to 1.80 Å", "spin_on_each_atom": {"HSE06": 0.015, "DD-PBE0": 0.015, "r²SCAN": 0.014, "PBEsol": 0.017}, "spin_in_its_sphere_in_HSE06": {"s": 0.002, "p": 0.006}, "isotropic_a_MHz": {"HSE06": 6.17, "DD-PBE0": 5.96, "r²SCAN": 6.76, "PBEsol": 7.09}, "core's_part_of_a_in_HSE06_MHz": -0.4, "axial_b_MHz": {"HSE06": 0.73, "DD-PBE0": 0.73, "r²SCAN": 0.72, "PBEsol": 0.72}, "principal_values_in_HSE06_MHz": [7.62, 5.48, 5.4], "axis_of_b_in_HSE06": "0.83 0.16 0.53", "quadrupole_coupling_eQVzz/h_MHz": {"HSE06": -2.36, "DD-PBE0": -2.38, "r²SCAN": -2.26, "PBEsol": -2.2}, "η_in_HSE06": 0.15}], "agreement_between_methods": {"about": "Each is against HSE06. The overlap is 1 − Σ|s − s′|/Σ(|s| + |s′|) over all atoms, and is 1 where their spins are the same. The counts and the mean are over the shells above that have a principal value of 5 MHz or more in HSE06, and the mean is of the changes' sizes, in the principal value whose axis lies nearest to that of HSE06's largest.", "DD-PBE0": {"overlap_of_the_atoms'_spins": 0.99, "shells_with_the_same_sign_of_a": "7 of 7", "same_strongest_shell": true, "mean_change_in_the_largest_principal_value_percent": 2}, "r²SCAN": {"overlap_of_the_atoms'_spins": 0.99, "shells_with_the_same_sign_of_a": "7 of 7", "same_strongest_shell": true, "mean_change_in_the_largest_principal_value_percent": 6}, "PBEsol": {"overlap_of_the_atoms'_spins": 0.96, "shells_with_the_same_sign_of_a": "7 of 7", "same_strongest_shell": true, "mean_change_in_the_largest_principal_value_percent": 10}}, "host_crystal": {"space_group": "Cmc2_1", "primitive_cell_Å": ["0.0000 0.0000 4.8559", "4.4423 2.7505 0.0000", "-4.4423 2.7505 0.0000"], "supercell_matrix": [[-2, 2, 1], [-2, -2, -1], [0, -2, 1]], "nearest_image_Å": 13.5}, "run_times": ["a rough start in PBEsol or PBEsol+U, an HSE06 relaxation, and the couplings in HSE06 and then in the three other methods, in VASP (160 atoms): 3,485 s on 16 vCPUs (AMD EPYC)."]}